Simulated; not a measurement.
{"formula": "PmAg2PuO6", "space_group": "R-3", "property": "effective masses", "method": {"name": "r²SCAN without spin–orbit coupling or phonons, as the bare bands' conductivity masses, averaged over each edge's carriers at 300 K", "program": "Our DFT code and BoltzTraP2 26.3.1"}, "notes": ["A carrier's mass is the harmonic mean over directions.", "The distance to the next band is the least at one k-point, among the states within 0.1 eV of the edge.", "The masses are averaged over magnetic domains.", "Real 4f levels, which are left out, can lie within the gap, and then take the place of a band edge.", "The moments are held in their order, which a real crystal may have lost at 300 K. Another order, even of nearly the same energy, can halve or double a heavy mass.", "In reality an actinide's 5f bands are much changed by spin–orbit coupling and by correlation, which are left out, so the figures for any edge that is made of them are only a rough guide.", "The remaining notes are on the crystal's structure and ground state.", "Pm is calculated as trivalent, with its 4f electrons held in the core, so their moment and levels are left out. Its PAW file is pslibrary's, regenerated with an added f projector that was set by agreement with VASP.", "A partly filled 5f shell has several states in r²SCAN, and a calculation can end in one that is up to 0.1 eV per atom above the lowest, with another gap and another ranking of the magnetic orders.", "r²SCAN puts the filled 5f levels of plutonium too high and the empty ones too low, so the real gap may be much wider than r²SCAN's, as it was by 1.5 to 2 eV in our tests of three dioxides.", "r²SCAN can choose the wrong magnetic order, or give one to a crystal that really has none."], "caution": "Some of these results are doubtful; see the notes after them.", "values": {"electron_mass_mₑ": 21, "electron_masses_by_direction_mₑ": {"in the ab plane": 18, "along c": 33}, "electron_density_of_states_mass_mₑ": 18, "effective_density_of_conduction_states_at_300_K_per_cm3": 2e+21, "distance_to_the_next_conduction_band_of_its_spin_eV": 0.01, "hole_mass_mₑ": 8.5, "hole_masses_by_direction_mₑ": {"in the ab plane": 8.4, "along c": 8.6}, "hole_density_of_states_mass_mₑ": 16, "effective_density_of_valence_states_at_300_K_per_cm3": 1.7e+21, "distance_to_the_next_valence_band_of_its_spin_eV": 0.0}, "structure": {"cell": {"a": 5.814, "c": 14.773}, "sites": [["Ag", "6c", 0, 0, 0.2571], ["Pm", "3a", 0, 0, 0], ["Pu", "3b", 0, 0, 0.5], ["O", "18f", 0.0328, 0.4068, 0.2456]], "relaxed_in": "r²SCAN", "starting_structure": "a calculated one from the Alexandria database"}, "ground_state": {"method": "r²SCAN", "program": "our DFT code", "energy_above_hull_meV_per_atom": 101, "magnetic_order_without_4f_moments": "antiferromagnetic"}, "notes_on_the_results": {"notes": ["The gap of these bands, 1.42 eV, is well under HSE06's, 2.37, so their edges may be other states than the real ones, or have other shapes.", "The magnetic cell is twice as large as the crystal's primitive cell. That folds the bands, so the next band can be the same one, brought from another wavevector.", "A check of the slopes at some points suggests that the interpolation makes the holes about 10% too heavy.", "The remaining notes are on the crystal's structure and ground state.", "The ground state's moments on plutonium are the spins alone, without the orbital moments that spin–orbit coupling brings. The real moments on plutonium, and their order, may be quite different, or they may vanish.", "A further run with spin–orbit coupling ended with markedly other moments than the ground state's, which may or may not be the coupling's doing."], "on_the_method": {"known_error": "We have no test on magnets or on bands as narrow as its electrons' and holes', whose masses depend strongly on the functional, and whose real carriers often hop as small polarons."}}, "run_times": {"this_property": ["Our DFT code, r²SCAN single point with band energies, 6 runs (20 atoms, 200 k-points, spin-polarised): from 2.1 min (bands at 2 k-points) to 3.4 min (bands at 304 k-points) on 16 vCPUs (Intel Xeon), summing to 16 min.", "BoltzTraP2, band interpolation and Boltzmann transport (20 atoms, 26 bands, 564 irreducible k-points): 16 s on 4 vCPUs (Intel Xeon).", "Together these used 4.3 vCPU-hours."]}}